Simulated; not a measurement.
{"formula": "Np2VCl8", "space_group": "C2/m", "property": "one free layer's structure and bands, and the energy to peel it off the crystal", "method": {"name": "r²SCAN+U+rVV10 (U = 1 eV on V), with HSE06 for the gap that is marked so", "program": "dft", "known_error": "Layers with moments or a Hubbard U are all but untested against measurement, and in our tests of r²SCAN+rVV10 on others its exfoliation energies lay within the wide scatter of measurements for three crystals and 35% under the one measurement for a fourth, the gaps of 11 monolayers were on average a fifth narrower than tunnelling spectra give on a substrate (which itself narrows them), and the ionisation energies of three dichalcogenides were within 0.15 eV of the usual values on a substrate, so that with the narrow gaps their affinities came out 0.4 to 0.6 eV too large, while wide-gap BN's ionisation energy was 1.5 eV too small. Those tests were all without HSE06."}, "notes": ["Here k is in the reciprocal vectors of the layer's cell.", "The f electrons may fill other orbitals in each run in HSE06 or with spin–orbit coupling, which isn't checked, so those gaps are less sure.", "The layer's gap and levels depend on the Hubbard U, and on the program: in our tests on three such layers, two programs' gaps differed by 0.03 to 0.5 eV.", "The layer's other figures leave out spin–orbit coupling.", "The free layer keeps the order of spins that it has within the crystal, and no other was tried.", "The shortest contact between the crystal's layers is Cl–Cl.", "The layer was relaxed with about 14 Å of vacuum between its images, keeping its symmetry, and wasn't tested for distortions or unstable vibrations. Its cell is converged to about 0.3% by its stress, with any steps made between relaxations in fixed cells.", "The space group and the ground state are the bulk crystal's, as are the sizes of the errors in the later notes, though their warnings about the method hold for the layer too.", "The remaining notes are on the crystal's structure and ground state.", "A partly filled 5f shell has several states in r²SCAN, and a calculation can end in one that is up to 0.1 eV per atom above the lowest, with another gap and another ranking of the magnetic orders.", "The ground state's moments on neptunium are the spins alone, without the orbital moments that spin–orbit coupling brings. The real moments on neptunium, and their order, may be quite different, or they may vanish.", "r²SCAN puts the filled 5f levels of neptunium too high and the empty ones too low, so the real gap may be much wider than r²SCAN's, as it was by 1.5 to 2 eV in our tests of three dioxides.", "With spin–orbit coupling a gap in r²SCAN+U+rVV10 is usually too narrow, so it needn't be nearer the real one than the gap without.", "r²SCAN+U+rVV10 can choose the wrong magnetic order, or give one to a crystal that really has none."], "caution": "Some of these results are doubtful; see the notes after them.", "structure": {"free_layer": {"layer_group_in_its_standard_setting": "c2/m11", "cell": {"a": 3.885, "b": 11.893, "gamma": 99.4}, "columns": ["element", "x", "y", "height_Å", "moment_within_its_sphere_μB"], "atoms": [["Np", 0.6569, 0.3137, -0.16, 3.67], ["Np", 0.3431, 0.6863, 0.16, 3.67], ["V", 0.0, 0.0, 0.0, -2.49], ["Cl", 0.1584, 0.3168, -2.07, -0.02], ["Cl", 0.9108, 0.8217, -1.313, -0.01], ["Cl", 0.542, 0.084, -1.299, 0.0], ["Cl", 0.7757, 0.5514, -1.23, -0.01], ["Cl", 0.2243, 0.4486, 1.23, -0.01], ["Cl", 0.458, 0.916, 1.299, 0.0], ["Cl", 0.0892, 0.1783, 1.313, -0.01], ["Cl", 0.8416, 0.6832, 2.07, -0.02]], "relaxed_in": "r²SCAN+U+rVV10 (U = 1 eV on V)"}, "bulk_crystal": {"cell": {"a": 19.683, "b": 3.904, "c": 7.252, "beta": 94.84}, "sites": [["Np", "4i", 0.3453, 0, 0.6777], ["V", "2a", 0, 0, 0], ["Cl", "4i", 0.1027, 0, 0.5297], ["Cl", "4i", 0.1267, 0, 0.0274], ["Cl", "4i", 0.2608, 0, 0.3111], ["Cl", "4i", 0.4916, 0, 0.777]], "relaxed_in": "r²SCAN+U+rVV10 (U = 1 eV on V)", "starting_structure": "a calculated one from the Alexandria database"}}, "values": {"exfoliation_energy_meV_per_Å2": 12.2, "exfoliation_energy_meV_per_atom": 51, "exfoliation_energy_from_a_better_stacking_meV_per_Å2": 13.7, "layer_band_gap_eV": 1.76, "layer_gap_is_direct": null, "layer_least_direct_gap_within_one_spin_eV": 1.8, "layer_least_direct_gap_at": "a point near k = (0.17, 0.42)", "layer_band_gap_hse06_eV": 3.06, "layer_band_gap_with_spin_orbit_eV": 1.62, "layer_ionisation_energy_eV": 5.8, "layer_electron_affinity_eV": 4.04, "layer_magnetic_order": "ferrimagnetic", "layer_net_moment_μB_per_formula_unit": 5.0, "layer_thickness_between_outermost_nuclei_Å": 4.14, "layer_strain_when_freed_percent": {"least": -0.5, "greatest": 0.1}, "layer_spacing_in_the_crystal_Å": 6.07, "shortest_contact_between_layers_Å": 3.53}, "ground_state": {"method": "r²SCAN+U+rVV10", "program": "dft", "energy_above_hull_meV_per_atom": 51, "magnetic_order": "ferrimagnetic", "kind_of_order_is_decided_in_this_method": false}, "notes_on_the_results": {"notes": ["By an estimate from runs of rigid layers, the crystal would gain 1.5 meV/Å² by sliding its layers to another stacking.", "The layer's gap comes out indirect, with its valence top at k = (0, 0.5) and its conduction bottom at a point near k = (0.21, 0.39), but by under 0.1 eV, too little for the method to settle.", "In HSE06, by the DFT code, at the same positions and without spin–orbit coupling, the layer's gap is 3.06 eV. That is from a start with the d or f orbitals filled another way, which ends 6 meV per atom below the usual start, with no atom moved. The crystal's gap in HSE06 is 3.00 eV.", "In the DFT code's r²SCAN+U+rVV10, the layer's gap is 1.62 eV with spin–orbit coupling and 1.76 eV without. The run with the coupling was started with the spins along the layer's normal.", "The layer keeps about the crystal's gap, which suggests that its f electrons fill the same orbitals. If they don't, the exfoliation energy may be far off.", "The remaining notes are on the crystal's structure and ground state.", "The magnetic order is undecided, since the lowest states are too close to rank with confidence."]}, "run_times": {"this_property": ["r²SCAN+U+rVV10 single point, 9 runs (11 atoms, 60 k-points, spin-polarised): 40 to 60 s each on 16 vCPUs (Intel Xeon), summing to 7.4 min.", "r²SCAN+U+rVV10 single point, 3 runs (11 atoms, spin-polarised): from 2.2 min to 3.4 min (both of those: 12 k-points, cell with vacuum) on 4 vCPUs (Intel Xeon), summing to 8.3 min.", "r²SCAN+U+rVV10 relaxation in a fixed cell, 4 runs (11 atoms, 12 k-points, spin-polarised, cell with vacuum): from 97 s (3 steps) to 3.4 min (8 steps) on 16 vCPUs (Intel Xeon), summing to 9.2 min.", "r²SCAN+U+rVV10 single point with band energies, 5 runs (11 atoms, spin-polarised, cell with vacuum): from 65 s (10 k-points, bands at 20 k-points) to 1.8 min (12 k-points, bands at 48 k-points) on 16 vCPUs (Intel Xeon), summing to 7.4 min.", "HSE06 single point with band energies, with its SCF unconverged (11 atoms, 12 k-points, bands at 3 k-points, spin-polarised): 1.8 min on 32 vCPUs (Intel Xeon).", "HSE06 single point with band energies, 2 runs (11 atoms, 12 k-points, bands at 3 k-points, spin-polarised): 7.7 to 8.0 min each on 32 vCPUs (Intel Xeon).", "HSE06 single point with band energies, 2 runs (11 atoms, 36 k-points, bands at 7 k-points, spin-polarised): 7.5 to 8.4 min each on 16 vCPUs (Intel Xeon).", "PBEsol+U single point, 5 runs (11 atoms, spin-polarised): from 15 s to 2.8 min (both of those: 5 k-points, cell with vacuum) on 4 vCPUs (Intel Xeon), summing to 5.3 min.", "PBEsol+U search for the lowest filling of the orbitals, 2 runs (11 atoms, spin-polarised, light settings): 2.4 min (10 k-points) and 2.9 min (5 k-points, cell with vacuum) on 4 vCPUs (Intel Xeon).", "r²SCAN+U+rVV10+SOC single point with band energies, 2 runs (11 atoms, 10 k-points, cell with vacuum): 5.5 min (bands at 20 k-points) and 13 min (with a search for the band edges over many further k-points) on 16 vCPUs (Intel Xeon).", "Together these used 26 vCPU-hours."]}}